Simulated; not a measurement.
{"formula": "ScInS2", "space_group": "R3m", "property": "Raman spectrum", "method": {"name": "harmonic modes at Γ, from force constants, Born charges and Raman tensors by perturbation theory in r²SCAN, with Placzek's formula for a powder's areas at 532 nm and 300 K, off resonance", "program": "The DFT code, with our own scripts for the modes, their symmetries and their areas", "known_error": "In our tests on 40 insulators, half of 110 measured Raman lines were met within 1.4%, and nine in ten within 7%; the line of largest area was the one that is measured strongest in 8 of 10 crystals (whose spectra we took from memory), and no efficiency was set against a measured one."}, "notes": ["Strongest means of largest area. Widths aren't calculated, and a narrow line may stand taller.", "Only a few kinds of bond are examined in naming a mode's motion, so it may also stretch others.", "Wavevectors q are in the reciprocal axes of the conventional cell."], "caution": "Some of these results are doubtful; see the notes after them.", "values": {"lines_allowed_by_symmetry": 6, "strongest_line_cm-1": 285, "strongest_line_percent_of_area": 44, "strongest_line_efficiency_1e-9_per_cm_per_sr": 2000, "total_efficiency_1e-9_per_cm_per_sr": 4500, "lines": [{"frequency_cm-1": 39, "symmetry": "E", "area_percent_of_strongest": null, "kinetic_energy_and_motion": "In 49%, S 29%, Sc 22%"}, {"frequency_cm-1": 50, "symmetry": "A1", "area_percent_of_strongest": 84, "kinetic_energy_and_motion": "S 49%, In 45%"}, {"frequency_cm-1": 205, "symmetry": "E", "area_percent_of_strongest": 6, "kinetic_energy_and_motion": "S 90%"}, {"frequency_cm-1": 223, "symmetry": "E", "area_percent_of_strongest": 38, "kinetic_energy_and_motion": "S 52%, Sc 48%; stretches Sc–S"}, {"frequency_cm-1": 285, "symmetry": "A1", "area_percent_of_strongest": 100, "kinetic_energy_and_motion": "S 98%"}, {"frequency_cm-1": 314, "symmetry": "A1", "area_percent_of_strongest": 2, "kinetic_energy_and_motion": "Sc 72%, S 25%; stretches Sc–S"}], "optical_modes_by_where_symmetry_allows_them": {"Raman and infrared": "3A1 + 3E"}, "mean_electronic_permittivity": 10.03}, "structure": {"cell": {"a": 3.733, "c": 22.582}, "sites": [["Sc", "3a", 0, 0, 0], ["In", "3a", 0, 0, 0.1703], ["S", "3a", 0, 0, 0.396], ["S", "3a", 0, 0, 0.6016]], "relaxed_in": "r²SCAN", "starting_structure": "a calculated one from the Alexandria database"}, "ground_state": {"method": "r²SCAN", "program": "dft", "energy_above_hull_meV_per_atom": 57, "magnetic_order": "none"}, "notes_on_the_results": {"notes": ["Its lines under 50 cm⁻¹ aren't counted among the strongest, in the shares or in the efficiencies. They lie close to the laser's own line, and their areas go nearly as the inverse square of an unsure frequency. As calculated, and in percent of the strongest line above 50 cm⁻¹, the area is 160 at 39 cm⁻¹.", "The line at 50 cm⁻¹ is 84% as strong as the strongest, so a small error could make them change places.", "In the vibration at 285 cm⁻¹, with the largest move of an atom taken as 0.1 Å, the first-order changes of length include +0.04 to +0.07 Å for Sc–S (2.58 to 2.61 Å long, and changing most at 2.61).", "For the three strongest lines above 50 cm⁻¹, the sites with at least 15% of the kinetic energy are: S2 (59%) and S1 (39%) in the A1 line at 285 cm⁻¹; In (45%), S1 (26%) and S2 (23%) in the A1 line at 50 cm⁻¹; S1 (51%) and Sc (48%) in the E line at 223 cm⁻¹. An element's sites are numbered in the structure's order.", "With a least direct gap of only 1.75 eV in r²SCAN, the Raman strengths are rough, and in our test a gap of 1.2 eV gave ZnO the wrong strongest line. They grow fast as a gap narrows, so any error in the gap shows in them, and a laser of 2.33 eV that is near the real gap, or above it, gives other strengths, by resonance.", "Polar modes are given at their transverse frequencies, with only the Raman area that is scattered within about 15 cm⁻¹ of those. Their longitudinal and oblique waves scatter at other frequencies, up to 369 cm⁻¹, and are left out of the lines, the total and the shares.", "Its harmonic spectrum, by frozen waves, has a mode of 38i cm⁻¹ at q = (1/4, 1/4, 0), so the crystal may distort at 0 K, and all of this is for the undistorted structure.", "The remaining notes are on the crystal's structure and ground state.", "Another structure of this formula, one built by analogy with a form of TlScS₂, in space group P6_3/mmc, lies 15 meV per atom below the crystal.", "At its size, the gap in r²SCAN is typically 20 to 40% too narrow, by our tests, and can be under half the real one."]}, "run_times": {"this_property": ["r²SCAN DFPT Γ-point phonons, permittivity and Born charges with their ground state (4 atoms, 196 k-points, 784-point k-mesh for the density and further k-points of its own for the field's response): 76 s on 4 vCPUs (AMD EPYC).", "r²SCAN DFPT Γ-point phonons with their ground state (4 atoms, 722 k-points): 14 s on 16 vCPUs (AMD EPYC).", "r²SCAN DFPT Raman tensors and χ⁽²⁾ with their ground state (4 atoms, 6×6×6 k-mesh, 13×13×13 k-mesh for the density and further k-points of its own for the field's response): 86 s on 16 vCPUs (AMD EPYC).", "Together these used 32 vCPU-minutes."]}}